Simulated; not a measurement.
{"formula": "C8H4N8", "space_group": "P2_1", "property": "electric field gradients and quadrupole couplings", "method": {"name": "r²SCAN+rVV10", "program": "dft", "known_error": "In our tests on 74 crystals, 83 quadrupole couplings of various elements lay typically 10% from the measured ones, and within 25% four times in five, though small ones can be far off."}, "notes": ["The gradients are for atoms at rest. Vzz is the tensor's principal value of largest size. A coupling is the size of eQVzz/h, for the isotope's tabulated quadrupole moment Q (Stone, IAEA, INDC(NDS)-0833, 2021). A site's number counts its element's sites in the structure's order.", "Our tests had no ²H, and no ¹⁴N in a molecule. Where water or a CH₃, NH₃ or NH₄ group turns, a measured coupling is an average, and can be far smaller.", "The remaining notes are on the crystal's structure and ground state.", "In a crystal of molecules, the gap in r²SCAN+rVV10 was typically 35 to 45% narrower than by G₀W₀ in our tests."], "caution": "Some of these results are doubtful; see the notes after them.", "values": {"sites": {"C1": {"Vzz_1e21_V_per_m2": 2.12, "asymmetry": 0.64}, "C2": {"Vzz_1e21_V_per_m2": 3.33, "asymmetry": 0.07}, "C3": {"Vzz_1e21_V_per_m2": -2.16, "asymmetry": 0.59}, "C4": {"Vzz_1e21_V_per_m2": 3.54, "asymmetry": 0.27}, "C5": {"Vzz_1e21_V_per_m2": 3.6, "asymmetry": 0.02}, "C6": {"Vzz_1e21_V_per_m2": 2.4, "asymmetry": 0.58}, "C7": {"Vzz_1e21_V_per_m2": 2.92, "asymmetry": 0.23}, "C8": {"Vzz_1e21_V_per_m2": -2.17, "asymmetry": 0.18}, "H1": {"Vzz_1e21_V_per_m2": 2.82, "asymmetry": 0.04, "isotope": "2H", "quadrupole_coupling_size_MHz": 0.195, "highest_NQR_line_MHz": 0.148}, "H2": {"Vzz_1e21_V_per_m2": 2.84, "asymmetry": 0.04, "isotope": "2H", "quadrupole_coupling_size_MHz": 0.196, "highest_NQR_line_MHz": 0.149}, "H3": {"Vzz_1e21_V_per_m2": 2.81, "asymmetry": 0.03, "isotope": "2H", "quadrupole_coupling_size_MHz": 0.194, "highest_NQR_line_MHz": 0.147}, "H4": {"Vzz_1e21_V_per_m2": 2.88, "asymmetry": 0.06, "isotope": "2H", "quadrupole_coupling_size_MHz": 0.199, "highest_NQR_line_MHz": 0.153}, "N1": {"Vzz_1e21_V_per_m2": 8.98, "asymmetry": 0.9, "Vzz_axis": "at 49° to its shortest bond (to C)", "isotope": "14N", "quadrupole_coupling_size_MHz": 4.44, "highest_NQR_line_MHz": 4.33}, "N2": {"Vzz_1e21_V_per_m2": 10.6, "asymmetry": 0.17, "Vzz_axis": "at 16° to its shortest bond (to N)", "isotope": "14N", "quadrupole_coupling_size_MHz": 5.24, "highest_NQR_line_MHz": 4.15}, "N3": {"Vzz_1e21_V_per_m2": -5.7, "asymmetry": 0.48, "Vzz_axis": "at 90° to its shortest bond (to N)", "isotope": "14N", "quadrupole_coupling_size_MHz": 2.82, "highest_NQR_line_MHz": 2.45}, "N4": {"Vzz_1e21_V_per_m2": 1.52, "asymmetry": 0.68, "Vzz_axis": "at 55° to its shortest bond (to N)", "isotope": "14N", "quadrupole_coupling_size_MHz": 0.75, "highest_NQR_line_MHz": 0.69}, "N5": {"Vzz_1e21_V_per_m2": 4.45, "asymmetry": 0.35, "Vzz_axis": "at 86° to its shortest bond (to N)", "isotope": "14N", "quadrupole_coupling_size_MHz": 2.2, "highest_NQR_line_MHz": 1.84}, "N6": {"Vzz_1e21_V_per_m2": -8.37, "asymmetry": 0.93, "Vzz_axis": "at 44° to its shortest bond (to N)", "isotope": "14N", "quadrupole_coupling_size_MHz": 4.14, "highest_NQR_line_MHz": 4.06}, "N7": {"Vzz_1e21_V_per_m2": -9.73, "asymmetry": 0.36, "Vzz_axis": "at 55° to its shortest bond (to N)", "isotope": "14N", "quadrupole_coupling_size_MHz": 4.81, "highest_NQR_line_MHz": 4.04}, "N8": {"Vzz_1e21_V_per_m2": -8.6, "asymmetry": 0.49, "Vzz_axis": "at 42° to its shortest bond (to C)", "isotope": "14N", "quadrupole_coupling_size_MHz": 4.25, "highest_NQR_line_MHz": 3.71}}}, "structure": {"cell": {"a": 7.46, "b": 5.052, "c": 11.738, "beta": 104.55}, "sites": [["C", "2a", 0.0247, -0.0008, 0.2511], ["C", "2a", 0.0308, 0.8589, 0.6281], ["C", "2a", 0.0366, 0.3047, 0.8407], ["C", "2a", 0.097, 0.6803, 0.7181], ["C", "2a", 0.1565, 0.3576, 0.4334], ["C", "2a", 0.2135, 1, 0.313], ["C", "2a", 0.2786, 0.1792, 0.4046], ["C", "2a", 0.3262, 0.8048, 0.2776], ["H", "2a", 0.1259, 0.9998, 0.6054], ["H", "2a", 0.2064, 0.494, 0.5057], ["H", "2a", 0.2422, 0.6803, 0.764], ["H", "2a", 0.4229, 0.1756, 0.4527], ["N", "2a", 0.068, 0.6249, 0.1277], ["N", "2a", 0.2236, 0.311, 0.8966], ["N", "2a", 0.2452, 0.6339, 0.1907], ["N", "2a", 0.2859, 0.1187, 0.9591], ["N", "2a", 0.3638, 0.9572, 0.0167], ["N", "2a", 0.373, 0.463, 0.1732], ["N", "2a", 0.4739, 0.0304, 0.7519], ["N", "2a", 0.5037, 0.7403, 0.314]], "relaxed_in": "r²SCAN+rVV10", "starting_structure": "a measured one from the Crystallography Open Database"}, "ground_state": {"method": "r²SCAN+rVV10", "program": "dft", "energy_above_hull_meV_per_atom": 402, "magnetic_order": "none"}, "notes_on_the_results": {"notes": ["By Löwdin's projections, N1's p orbital along the axis of Vzz holds 0.97 electrons, and the two across it 1.41 each on average; N2's p orbital along the axis of Vzz holds 0.98 electrons, and the two across it 1.43 each on average; N7's p orbital along the axis of Vzz holds 1.49 electrons, and the two across it 1.04 each on average. These counts move charge from anions to cations, so they compare only between sites with like neighbours, and to about 0.03 electron. In our tests such counts followed large changes of a gradient, but not always those of about 10%.", "Where the asymmetry is near 1, Vzz's sign and axis say little."]}, "run_times": {"this_property": ["r²SCAN+rVV10 single point with electric field gradients (40 atoms, 96 k-points): 26 s on 16 vCPUs (AMD EPYC).", "r²SCAN+rVV10 single point (40 atoms, 96 k-points): 32 s on 16 vCPUs (AMD EPYC).", "Together these used 15 vCPU-minutes."]}}